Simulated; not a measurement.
{"formula": "SrPt3Ag2", "space_group": "P6/mmm", "property": "relaxed structure and formation energy", "method": {"name": "r²SCAN", "program": "our DFT code", "known_error": "On alloys and other crystals with few anions or none in our tests, it missed measured formation enthalpies by 0.05 eV per atom and volumes by 1.5% on average. Its competing phases and elements may have used any of our builds. Put on one zero, their energies agreed within 0.13 meV per atom in nine of ten, but about one magnetic run in fifty ended in another state."}, "notes": ["A learned potential took the relaxation's first steps, and DFT finished it. No distortion of lower symmetry was looked for, except any that an order of spins or orbitals brings, so the crystal may be unstable against one.", "The values with spin–orbit coupling rest on a further run, with no atom moved. All the others leave it out. In our tests on six compounds, our DFT code and VASP differed by 0.01 eV per atom on average in the coupling's effect on the formation energy.", "The hull is built from a list of measured and predicted phases of these elements, in the same method. Most of those were relaxed by a learned potential and then loosely by DFT, which in a few left the potential's cell as it was.", "In our tests the cohesive energies of 22 transition metals missed by 0.4 eV per atom on average, and a compound carries its elements' errors in proportion.", "The states at the Fermi level are averaged over about 0.1 eV.", "The formation energy is relative to fcc Sr (ferromagnetic in r²SCAN, unlike the real metal; the moments lower that metal by about 8 meV per Sr atom), fcc Pt and fcc Ag.", "Our list of phases has no other structure of this formula, so none was compared."], "values": {"formation_energy_eV_per_atom": -0.468, "energy_above_hull_meV_per_atom": 54, "cohesive_energy_eV_per_atom": 4.56, "band_gap_eV": 0.0, "states_at_fermi_level_per_eV_per_atom": 0.31, "unenhanced_sommerfeld_coefficient_mJ_per_K2_per_mol_of_atoms": 0.73, "density_g_per_cm3": 12.6, "volume_Å3_per_atom": 19.51, "magnetic_order": "none", "formation_energy_with_spin_orbit_eV_per_atom": -0.441, "band_gap_with_spin_orbit_eV": 0.0, "states_at_fermi_level_with_spin_orbit_per_eV_per_atom": 0.36, "dimensions_of_bonding": 3, "is_polar": false, "nearest_neighbours_Å": {"Pt–Pt": 2.74, "Pt–Ag": 2.76, "Sr–Ag": 3.16}, "neighbours": {"Sr": "6 Ag at 3.16 Å and 12 Pt at 3.55 Å", "Pt": "4 Pt at 2.74 Å, 4 Ag at 2.76 Å and 4 Sr at 3.55 Å [icosahedron]", "Ag": "6 Pt at 2.76 Å, 3 Ag at 3.16 Å and 3 Sr at 3.16 Å"}, "lowest_mixture_of_other_formulas": [{"formula": "Sr3Pt8Ag", "space_group": "R3m", "share_of_atoms": 0.4, "formation_energy_eV_per_atom": -0.76, "structure_is_from": "Alexandria"}, {"formula": "Sr2Pt7", "space_group": "R-3m", "share_of_atoms": 0.3, "formation_energy_eV_per_atom": -0.725, "structure_is_from": "Alexandria"}, {"formula": "Ag", "share_of_atoms": 0.3}], "energy_above_that_mixture_meV_per_atom": 54}, "structure": {"cell": {"a": 5.471, "c": 4.516}, "sites": [["Sr", "1a", 0, 0, 0], ["Pt", "3g", 0.5, 0, 0.5], ["Ag", "2c", "1/3", "2/3", 0]], "relaxed_in": "r²SCAN", "before_relaxation": {"source": "a calculated one from the Open Quantum Materials Database", "space_group": "P6/mmm", "cell": {"a": 5.506, "c": 4.569}, "sites": [["Sr", "1a", 0, 0, 0], ["Pt", "3g", 0.5, 0, 0.5], ["Ag", "2c", "1/3", "2/3", 0]]}}, "notes_on_the_results": {"notes": ["No lower state came from starting with parallel spins."]}, "run_times": {"relaxation_and_ground_state": ["The learned potential PET-MAD, first guess at the structure, which DFT may not use (6 atoms): 16 s on 4 vCPUs (AMD EPYC).", "Our DFT code, r²SCAN single point, 5 runs (6 atoms): from 8 s (392 k-points, light settings) to 12 s (891 k-points) on 4 vCPUs (AMD EPYC), summing to 49 s.", "Our DFT code, r²SCAN relaxation (6 atoms, 441 k-points, 5 steps): 13 s on 4 vCPUs (AMD EPYC).", "Our DFT code, r²SCAN relaxation (6 atoms, 891 k-points, 4 steps): 8 s on 16 vCPUs (AMD EPYC).", "Our DFT code, r²SCAN single point with band energies (6 atoms, 441 k-points, bands at 166 k-points): 12 s on 4 vCPUs (AMD EPYC).", "Our DFT code, r²SCAN single point with density of states (6 atoms, 189 k-points, 1,512-point k-mesh for the density of states): 13 s on 4 vCPUs (AMD EPYC).", "Our DFT code, r²SCAN+SOC single point with density of states (6 atoms, 189 k-points, 1,512-point k-mesh for the density of states): 13 s on 16 vCPUs (AMD EPYC).", "Together these used 12 vCPU-minutes."]}}